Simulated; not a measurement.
{"formula": "W5B21", "space_group": "P6_3/m", "property": "the elastic constants, and the bulk, shear and Young's moduli", "method": {"name": "small strains, starting from the crystal as relaxed in MS2", "program": "VASP 6.6.1", "run_in": "MS2", "as_run": ["VASP strained the relaxed crystal, in MS2."], "by_quantity": ["elastic constant C₁₁, elastic constant C₁₂, elastic constant C₁₃, elastic constant C₃₃, elastic constant C₄₄, elastic constant C₆₆: MS2; in the model cell's axes, which needn't be the real crystal's"], "in_general": "The cell is strained slightly along each independent direction, its atoms are relaxed, and the elastic constants are read from the stresses, in the ground state's own method and magnetic order. The moduli are Hill's means for a dense polycrystal at 0 K. They say how a perfect crystal gives at first, and nothing of when it yields or breaks. Our DFT code, VASP or ABINIT gives the forces and stresses, and our own scripts fit the constants to them. Outside our DFT code they also relax the atoms, and they correct VASP's stress for its cutoff.", "caveats": ["The compound usually called WB₄ is really about WB₄.₂, with triangles of B in place of a third of the W on one site, at random. This is an ordered model of it. Stoichiometric WB₄, made under high pressure, is calculated apart."]}, "notes": ["VASP strained the relaxed crystal, in MS2."], "structure": {"cell": {"a": 8.925, "c": 6.363}, "sites": [["W", "2a", 0, 0, 0.25], ["W", "2c", "1/3", "2/3", 0.25], ["W", "6h", 0.0002, 0.336, 0.25], ["B", "6h", 0.5482, 0.3369, 0.25], ["B", "12i", 0.111, 0.2227, 0.0014], ["B", "12i", 0.1107, 0.5541, -0.0058], ["B", "12i", 0.2202, 0.4436, -0.0046]], "relaxed_in": "MS2", "starting_structure": "a guess, made by ordering the partly filled sites of the structure that Lech et al. measured in 2015"}, "values": {"bulk_modulus_in_GPa": 299, "shear_modulus_in_GPa": 261, "Young's_modulus_in_GPa": 607}, "notes_on_the_results": {"notes": ["Elastic constants in GPa (atoms relaxed under strains of about 2%, x along a and y in the plane of a and b): C₁₁ = 657, C₁₂ = 111, C₁₃ = 150, C₃₃ = 555, C₄₄ = 278.", "A polycrystal, by Hill's mean: bulk modulus 299 GPa, shear modulus 261 GPa, Young's modulus 607 GPa, Poisson's ratio 0.16."]}, "run_times": {"this_calculation": ["The learned potential PET-OMat, finite-difference Hessian to precondition DFT's relaxation, 4 runs (52 atoms): 13 to 27 s each on 4 vCPUs (AMD EPYC), summing to 80 s.", "VASP, MS2 relaxation in a fixed cell for the elastic constants, 4 runs (52 atoms, 441 k-points): from 47 min (4 steps) to 6.2 h (7 steps) on 32 vCPUs (AMD EPYC), summing to 10 h.", "Together these used 333 vCPU-hours."]}}